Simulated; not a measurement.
{"formula": "Cr2NiPt5", "space_group": "Pbam", "property": "magnetic ground state among collinear orders", "method": {"name": "r²SCAN", "program": "dft", "known_error": "On metals of V to Ni other than oxides and halides in our tests, it told rightly whether a magnet has a net moment or is an antiferromagnet in 82 of 96, made strong magnets' net moments 14% too large on average, and gave moments to 13 of 22 that have no magnetic order. Its competing phases and elements may have used any of our builds. Put on one zero, their energies agreed within 0.13 meV per atom in nine of ten, but about one magnetic run in fifty ended in another state."}, "notes": ["The moments are spins alone, and a site's is that within a sphere whose radius is about 0.4 of its atom's shortest bond.", "A label such as Pt1 counts that element's sites, in the structure's order.", "The values with spin–orbit coupling rest on a further run, with no atom moved and the spins started along c. All the others leave it out.", "The polarisation is averaged over about 0.1 eV.", "Moments that are too large can reverse the polarisation's sign, as they do in iron.", "r²SCAN puts the magnetic metals Cr, Fe and Co too low in energy beside many of their compounds, so one that has been made can seem unstable, most of all where that element is among its competing phases.", "In our tests r²SCAN made most magnetic metals' net moments too large, a few by over half. A weak moment can be several times too large, and even a large one may not be real."], "caution": "Some of these results are doubtful; see the notes after them.", "structure": {"cell": {"a": 5.443, "b": 10.837, "c": 3.884}, "sites": [["Cr", "4g", 0.2369, 0.3724, 0], ["Ni", "2b", 0, 0, 0.5], ["Pt", "2d", 0, 0.5, 0.5], ["Pt", "4g", 0.2325, 0.1174, 0], ["Pt", "4h", 0.0204, 0.7572, 0.5]], "relaxed_in": "r²SCAN", "starting_structure": "a guess, made by putting other elements into another crystal's structure, and relaxing or resizing it with learned potentials"}, "values": {"magnetic_order": "ferrimagnetic", "kind_of_order_is_decided_in_this_method": true, "net_moment_μB_per_formula_unit": 4.68, "magnetisation_T": 0.48, "site_moments_μB": {"Cr": 3.05, "Ni": -0.99, "Pt1": -0.15, "Pt2": -0.17, "Pt3": -0.15}, "spin_polarisation_at_fermi_level_percent": 69, "with_spin_orbit": {"sizes_of_spin_moments_μB": {"Cr": 3.04, "Ni": 0.94, "Pt": 0.15}, "net_spin_moment_μB_per_formula_unit": 4.74}, "without_it_on_the_same_k_points": {"sizes_of_spin_moments_μB": {"Cr": 3.04, "Ni": 0.99, "Pt": 0.16}, "net_spin_moment_μB_per_formula_unit": 4.64}, "list_of_orders": [{"order": "parallel spins on Cr with Ni opposed", "energy_meV_per_magnetic_atom": -5.0}, {"order": "parallel spins", "energy_meV_per_magnetic_atom": 0}, {"order": "spins opposed in 1/4 of the Cr–Cr pairs at 3.80 Å and 1/4 at 3.82 Å", "energy_meV_per_magnetic_atom": 8.7}, {"order": "spins opposed in all of the Cr–Cr pairs at 3.80 Å and all at 3.82 Å", "energy_meV_per_magnetic_atom": 14.9}]}, "ground_state": {"method": "r²SCAN", "program": "dft", "energy_above_hull_meV_per_atom": 28}, "notes_on_the_results": {"notes": ["By their coarse meshes of k-points, the list's energies can be several meV off.", "Spins are opposed in all of the Cr–Ni pairs at 2.78 Å and in none of the Cr–Cr pairs at 3.78 Å.", "This is the lowest state found from 16 collinear starts. The list's distances and energies, per Cr or Ni atom, are from rougher runs with fewer k-points, on the structure relaxed from parallel spins. With the two compared states relaxed and with the full k-points, the best other state of short period whose large spins aren't parallel (spins opposed in all of the pairs at 3.80 Å and all at 3.82 Å) lies 24 meV per Cr or Ni atom higher. An order that turns over less often, as with two layers up and two down, or unevenly, as with one spin in four, lies closer to parallel spins, at +14.9 meV per Cr or Ni atom with the full k-points, but isn't counted as the best other state. The list leaves out further states, from +37 up."]}}